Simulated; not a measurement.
{"reaction": "[In(H₂O)₆]³⁺ + C₂H₂N₃⁻ ⇌ [In(C₂H₃N₃)(OH)(H₂O)₄]²⁺ + H₂O", "what": "Binding of C₂H₂N₃⁻, to give In(III) with 1 × 1,2,3-triazole, at a net charge of +2", "ligand": {"name": "1,2,3-triazole", "as_a_neutral_molecule": "C₂H₃N₃", "SMILES_without_its_movable_protons,_and_with_its_donors_numbered": "c1c[n-:1][n:2][n:3]1"}, "about": "An equilibrium in water at 25 °C and infinite dilution, of the sort that decides what wet etches, cleans and polishes dissolve and keep in solution. A complex here has one central atom, and is given in its lowest form found, with whatever number of bound waters that has. Ions and ligands are crossed to fill series, so many of these species would really precipitate, polymerise or react further, or form too slowly to be seen, and none of that is considered.", "series": ["Binding of C₂H₂N₃⁻, to give M(III) with 1 × 1,2,3-triazole, at a net charge of +2", "Binding of L, with a charge of −1, to give In(III) with 1 × L, at a net charge of +2", "Binding of C₂H₂N₃⁻, to give In(III) with n × 1,2,3-triazole, at a net charge of +3 − n"], "method": {"solvent": "There are two models of the water, both inside a continuum. The fuller one gives each solute 12 explicit outer waters, beyond any that are bound to its centre. The other has no outer waters. The continuum has no hydrogen bonds, and hydrates small or highly charged ions too weakly, so without outer waters a reaction that neutralises charge is often too favourable by many powers of ten.", "structures": "The learned potential OrbMol-v2, with a cheap continuum and corrections from DFT, searched the number of bound waters, the donors, the protons' places, the shape and the conformation. The lowest forms were then relaxed in B3LYP-D4 by PySCF, in C-PCM water with SMD's radii, with def2-SVP on H to F, def2-TZVP on heavier atoms (less the main groups' f functions), and diffuse functions on N, chalcogens and halogens. They were ranked by their free energy in ωB97M-V, the main method, less 8 kJ/mol for each bound water, which is our estimate of its gain from outer waters. The lowest was given outer waters, as were any close second and any likely form with one or two more bound waters, which may last only among outer ones. The lowest of those was then taken, by that method and the potential's vibrations, or by DFT's own where those were in doubt. It's used in every method. The model with no outer waters uses the form from which that cluster was begun, which needn't be its own lowest. Except under its clusters, a species is described below as it is with no outer waters.", "outer_waters": "The learned potential searched about 250 arrangements of the outer waters on that form, and B3LYP-D4 relaxed the whole of the likeliest cluster in which the solute keeps its protons and ligands. Its vibrations are from one-sided differences of DFT's forces, less the potential's estimate of their anharmonic error. A solute X has the chemical potential of X(H₂O)₁₂, less that of (H₂O)₁₂ at a twelfth of the liquid's concentration. One minimum so stands for the liquid's many arrangements. Bound waters may come off as it relaxes, which leaves more than 12 outer ones, and those further ones are subtracted at water's own chemical potential. The solute's conformation isn't searched again among the waters, so it may keep an inner hydrogen bond that they would really open. A free ligand, or an ion with only water's ligands, usually has the mean of two or three independent searches. Any CCSD(T) value with outer waters is ωB97M-V's, plus what CCSD(T) changes in the reaction without them, in which each proton is for this counted as H₃O⁺ less H₂O. There is none if a species has another form among the waters.", "free_energies": "All methods share the terms for nuclear motion: a rigid rotor with B3LYP-D4's unscaled harmonic vibrations, from differences of its forces, with Grimme's free-rotor entropy for modes under about 100 cm⁻¹. Small imaginary wavenumbers, which waters' nearly free turns often give, count as real. The terms include the spin's multiplicity and the symmetry number, which for a complex and its clusters is that of its donors on the nearest ideal polyhedron, halved if it's chiral and its ligand isn't. A linear complex has the whole molecule's, if that is larger. Other forms, conformers and orbital degeneracy aren't counted. Solutes are at 1 mol/L, and water is the pure liquid.", "energies": "Final energies are single points by PySCF, in the def2-TZVPD basis with density fitting, in SMD's continuum of water at 25 °C, with SMD18's radii for Br and I and at least 2 Å for each metal. Elements past Kr have def2's scalar-relativistic core potentials, and there is no other relativity, no spin–orbit coupling and no counterpoise correction. The second continuum is C-PCM, with 1.2 times the van der Waals radii (1.32 Å for H, and at least 2.4 Å for metals) and no surface tensions. The values in a vacuum are on the same structures. There most ions with two or more negative charges don't bind their last electrons, which only the basis holds in. CCSD(T) is a composite estimate of its basis limit in a vacuum, with ωB97M-V's solvation energy added: Hartree–Fock in quadruple zeta, MP2's correlation extrapolated from triple and quadruple zeta (both by PySCF), and Psi4's DLPNO-CCSD(T) less its local MP2 in triple zeta, with its normal cut-offs, but for a tight one on pairs and looser ones on triples. The bases are jun-cc-pV(n+d)Z for H, B to F and Al to Cl, cc-pwCVnZ for the d block, and aug-cc-pwCVnZ less its highest diffuse shell for the heavier p block, with core potentials from Cu on. The d block's outer cores and the heavier p block's d shells are correlated, and other cores are frozen. On 14 small reactions of ours, the local approximation was 0.014 eV (0.6% of their mean size) from canonical CCSD(T) on average, and at most 0.04 eV (3%), and bound every complex a little too weakly.", "water": "With outer waters, a water molecule's chemical potential is the step from (H₂O)₁₂ to (H₂O)₁₃, by the means of about 16 searches of each. Without them, it's that of one molecule in the continuum, at 55.34 mol/L.", "properties": "Charges, spins and Wiberg's bond orders are of ωB97M-V's orbitals in SMD, in intrinsic atomic orbitals that are built on the free atoms' Hartree–Fock orbitals. The frontier levels are that calculation's too, where the lowest empty one is often a diffuse state, and the dipole is about the centre of mass.", "tests": "Of 464 species that were searched again with twice the starts, 13 came out over 14 kJ/mol lower with outer waters, which is 2.5 powers of ten in a constant, and 13 as much higher. The largest fall was 25 kJ/mol. Of 925 searches of outer waters on ions that had several, 1 ended over 25 kJ/mol above their middle one, or the lower of two. Such a stray is left out, but wouldn't be noticed in a complex with a ligand, which nearly always has only one. In 189 reactions with no outer waters, ωB97M-V/def2-QZVPPD was 2.9 kJ/mol from the main method on average (4.2% of their free energies' mean size). In 189 reactions with no outer waters, ωB97M-V by Psi4 was 0.9 kJ/mol from the main method on average (1.3% of their free energies' mean size).", "runs": "The runs below include those on rival forms, whose warnings needn't apply to the forms that are used."}, "results": [{"model": "with 12 outer waters", "equation": "[In(H₂O)₆]³⁺ + C₂H₂N₃⁻ ⇌ [In(C₂H₃N₃)(OH)(H₂O)₄]²⁺ + H₂O", "known_error": "Against 553 binding constants that were measured, or follow from measured constants, ωB97M-V's values with 12 outer waters were 2.5 powers of ten off on average (50% of their mean size), with a mean error of +1.8. The other methods' average misses were: PBE0-D3(BJ) 3.3, r²SCAN-D4 2.9, CCSD(T) 2.5 (on 131). Between like-charged cases that differ only in the ion or the ligand, the 2741 changes were off by 67% of their measured mean size, and 92% of the 1754 of a power of ten or more had the right sign. Within one oxidation state, the 2708 changes were off by 67% of their measured mean size, and 92% of the 1736 of a power of ten or more had the right sign. The check of ωB97M-V, whose marks were 2 powers of ten, 50% and 85%, was missed. For the 270 with a ligand that we class, like this one, as binding by one donor, the mean error was +0.3, with a standard deviation of 1.9. For the 51 with this case's charges, the mean error was +0.3, with a standard deviation of 2.1. For the 17 with this ion, the mean error was +0.4, with a standard deviation of 2.4. Too few have this ligand to give an error for those.", "scatter": "Independent searches of one solute's outer waters scatter by about 6 kJ/mol, which here is a standard deviation of about 1.4 in the value.", "log₁₀ K of binding": {"ωB97M-V": 8.4, "PBE0-D3(BJ)": 7.5, "r²SCAN-D4": 7.5, "CCSD(T)": 8.7}, "agreement": "The 4 methods agree in sign, and span 1.2, or 14% of ωB97M-V's value. They share the structures and the model of the water, whose errors aren't in that spread."}, {"model": "with no outer waters", "equation": "[In(H₂O)₆]³⁺ + C₂H₂N₃⁻ ⇌ [In(C₂H₃N₃)(OH)(H₂O)₄]²⁺ + H₂O", "known_error": "Against 553 binding constants that were measured, or follow from measured constants, ωB97M-V's values with no outer waters were 9.3 powers of ten off on average (185% of their mean size), with a mean error of +9.3. The other methods' average misses were: PBE0-D3(BJ) 10.0, r²SCAN-D4 10.1, LC-ωPBE-D3(BJ) 10.4, CCSD(T) 9.1 (on 188). Between like-charged cases that differ only in the ion or the ligand, the 2741 changes were off by 121% of their measured mean size, and 93% of the 1754 of a power of ten or more had the right sign. Within one oxidation state, the 2708 changes were off by 120% of their measured mean size, and 93% of the 1736 of a power of ten or more had the right sign. The check of ωB97M-V, whose marks were 2 powers of ten, 50% and 85%, was missed. For the 270 with a ligand that we class, like this one, as binding by one donor, the mean error was +6.9, with a standard deviation of 5.1. For the 51 with this case's charges, the mean error was +10.5, with a standard deviation of 5.4. For the 17 with this ion, the mean error was +11.2, with a standard deviation of 5.1. Too few have this ligand to give an error for those.", "log₁₀ K of binding": {"ωB97M-V": 15.5, "PBE0-D3(BJ)": 16.7, "r²SCAN-D4": 16.4, "LC-ωPBE-D3(BJ)": 17.1, "CCSD(T)": 15.8}, "agreement": "The 5 methods agree in sign, and span 1.6, or 10% of ωB97M-V's value. They share the structures and the model of the water, whose errors aren't in that spread.", "in_another_continuum": {"ωB97M-V in C-PCM": 24.2}}], "free_energy's_parts_kJ_per_mol": {"ωB97M-V energy in a vacuum": -1431.5, "ωB97M-V SMD solvation": 1328.5, "B3LYP-D4 nuclear motion, with spin and symmetry": 14.5, "total with no outer waters": -88.5, "ωB97M-V change to the model with outer waters": 40.7, "total with 12 outer waters": -47.8}, "species": [{"species": "[In(H₂O)₆]³⁺", "spin": "singlet", "coordination_number": 6, "shape": "octahedral", "bonds_to_the_centre": [{"donor": "H₂O", "B3LYP-D4_lengths_Å": [2.191, 2.192, 2.193, 2.193, 2.197, 2.199], "ωB97M-V_bond_orders": [0.33, 0.33, 0.33, 0.33, 0.33, 0.33]}], "ωB97M-V_charges_e": {"In": 1.79, "H₂O, on average": 0.2}, "most_positive_proton": {"on": "O", "ωB97M-V_charge_e": 0.451, "B3LYP-D4_bond_length_Å": 0.974}, "ωB97M-V_levels_eV": {"highest filled": -13.05, "lowest empty": -0.287}, "ωB97M-V_dipole_D": 6.04, "ωB97M-V_SMD_solvation_energy_kJ_per_mol": -1974.4, "CCSD_T1_diagnostic": 0.0109, "B3LYP-D4_zero_point_energy_kJ_per_mol": 389.9, "symmetry_number": 24, "searched": {"relaxations by the learned potential": 264, "constitutions ranked by DFT": 9, "forms that DFT began to relax": 6}, "other_forms": [{"form": "[In(H₂O)₇]³⁺", "spin": "singlet", "shape": "capped trigonal prismatic", "donors": {"H₂O": 7}, "free_energy_above_it_with_no_outer_waters_kJ_per_mol": {"ωB97M-V": 15.3, "PBE0-D3(BJ)": 21.7, "r²SCAN-D4": 11.4, "LC-ωPBE-D3(BJ)": 23.9}}, {"form": "[In(H₂O)₈]³⁺", "spin": "singlet", "shape": "square antiprismatic", "donors": {"H₂O": 8}, "free_energy_above_it_with_no_outer_waters_kJ_per_mol": {"ωB97M-V": 23.5, "PBE0-D3(BJ)": 35.5, "r²SCAN-D4": 18.6, "LC-ωPBE-D3(BJ)": 40.1}}], "forms_compared_with_outer_waters": {"about": "Each is from its own search, and as DFT left it. Their free energies are by ωB97M-V and the learned potential's vibrations, and are unsure by about 10 kJ/mol. ", "forms": [{"form": "[In(H₂O)₆]³⁺", "spin": "singlet", "shape": "octahedral", "donors": {"H₂O": 6}, "free_energy_kJ_per_mol": 0}, {"form": "[In(H₂O)₈]³⁺", "spin": "singlet", "shape": "dodecahedral", "donors": {"H₂O": 8}}]}, "its_clusters_with_outer_waters": [{"hydrogen_bonds_given_to_the_outer_waters": 12, "hydrogen_bonds_taken_from_them": 3, "ωB97M-V_charge_on_them_e": 0.91, "B3LYP-D4_bonds_to_the_centre_Å": {"H₂O": [2.196, 2.199, 2.2, 2.203, 2.204, 2.215]}, "ωB97M-V_chemical_potential_less_that_with_no_outer_waters_kJ_per_mol": -68.6}, {"hydrogen_bonds_given_to_the_outer_waters": 12, "hydrogen_bonds_taken_from_them": 2, "ωB97M-V_charge_on_them_e": 0.98, "B3LYP-D4_bonds_to_the_centre_Å": {"H₂O": [2.168, 2.185, 2.198, 2.198, 2.219, 2.233]}, "ωB97M-V_chemical_potential_less_that_with_no_outer_waters_kJ_per_mol": -74.7}]}, {"species": "C₂H₂N₃⁻", "spin": "singlet", "ωB97M-V_most_negative_donor's_charge_e": -0.39, "ωB97M-V_levels_eV": {"highest filled": -8.649, "lowest empty": 1.586}, "ωB97M-V_dipole_D": 5.22, "ωB97M-V_SMD_solvation_energy_kJ_per_mol": -267.9, "CCSD_T1_diagnostic": 0.0126, "B3LYP-D4_zero_point_energy_kJ_per_mol": 119.5, "symmetry_number": 2, "searched": {"relaxations by the learned potential": 132, "constitutions ranked by DFT": 1, "forms that DFT began to relax": 2}, "its_clusters_with_outer_waters": [{"hydrogen_bonds_given_to_the_outer_waters": 0, "hydrogen_bonds_taken_from_them": 5, "ωB97M-V_charge_on_them_e": -0.35, "ωB97M-V_chemical_potential_less_that_with_no_outer_waters_kJ_per_mol": -11.2}, {"hydrogen_bonds_given_to_the_outer_waters": 0, "hydrogen_bonds_taken_from_them": 5, "ωB97M-V_charge_on_them_e": -0.39, "ωB97M-V_chemical_potential_less_that_with_no_outer_waters_kJ_per_mol": -6.7}, {"hydrogen_bonds_given_to_the_outer_waters": 0, "hydrogen_bonds_taken_from_them": 4, "ωB97M-V_charge_on_them_e": -0.36, "ωB97M-V_chemical_potential_less_that_with_no_outer_waters_kJ_per_mol": -7.9}]}, {"species": "[In(C₂H₃N₃)(OH)(H₂O)₄]²⁺", "spin": "singlet", "coordination_number": 6, "shape": "octahedral", "opposite_each_other": ["H₂O and H₂O", "H₂O and OH", "H₂O and ring N (like atom 1) of C₂H₃N₃"], "bonds_to_the_centre": [{"donor": "ring N (like atom 1) of C₂H₃N₃", "B3LYP-D4_lengths_Å": [2.242], "ωB97M-V_bond_orders": [0.36]}, {"donor": "OH", "B3LYP-D4_lengths_Å": [2.048], "ωB97M-V_bond_orders": [0.61]}, {"donor": "H₂O", "B3LYP-D4_lengths_Å": [2.257, 2.258, 2.258, 2.259], "ωB97M-V_bond_orders": [0.28, 0.28, 0.28, 0.28]}], "ωB97M-V_charges_e": {"In": 1.63, "C₂H₃N₃": 0.29, "H₂O, on average": 0.17, "OH": -0.61}, "the_ligands'_movable_protons_are_on": {"ring N (like atom 1)": 1}, "most_positive_proton": {"on": "O", "ωB97M-V_charge_e": 0.442, "B3LYP-D4_bond_length_Å": 0.973}, "ωB97M-V_levels_eV": {"highest filled": -10.559, "lowest empty": 0.041}, "ωB97M-V_dipole_D": 7.91, "ωB97M-V_SMD_solvation_energy_kJ_per_mol": -883.1, "CCSD_T1_diagnostic": 0.0122, "B3LYP-D4_zero_point_energy_kJ_per_mol": 452.9, "symmetry_number": 1, "searched": {"relaxations by the learned potential": 176, "constitutions ranked by DFT": 29, "forms that DFT began to relax": 9}, "other_forms": [{"form": "[In(C₂H₃N₃)(OH)(H₂O)₅]²⁺", "spin": "singlet", "shape": "pentagonal bipyramidal", "donors": {"ring N (like atom 1) of C₂H₃N₃": 1, "H₂O": 5, "OH": 1}, "the_ligands'_movable_protons_are_on": {"ring N (like atom 1)": 1}, "free_energy_above_it_with_no_outer_waters_kJ_per_mol": {"ωB97M-V": 17.6, "PBE0-D3(BJ)": 22.6, "r²SCAN-D4": 15.4, "LC-ωPBE-D3(BJ)": 24.8}}, {"form": "[In(C₂H₂N₃)(H₂O)₆]²⁺", "spin": "singlet", "shape": "pentagonal bipyramidal", "donors": {"ring N (like atom 2) of C₂H₂N₃": 1, "H₂O": 6}, "free_energy_above_it_with_no_outer_waters_kJ_per_mol": {"ωB97M-V": 27.1, "PBE0-D3(BJ)": 29.0, "r²SCAN-D4": 22.3, "LC-ωPBE-D3(BJ)": 36.2}}], "B3LYP-D4_harmonic_wavenumbers_cm⁻¹": "80i 38 41 48 81 89 95 103 106 117 120 139 141 150 166 192 201 236 282 309 331 353 442 450 477 527 566 587 617 626 646 702 717 748 783 822 919 974 1004 1095 1111 1198 1244 1339 1411 1476 1563 1570 1571 1573 1579 3289 3304 3556 3640 3724 3727 3730 3775 3799 3802 3803 3806", "B3LYP-D4_atoms_Å": "In 0.000 0.000 0.000; C -0.524 2.377 2.191; C -1.265 3.537 2.303; N -1.916 3.629 1.120; N -1.630 2.630 0.310; N -0.784 1.868 0.959; H 0.153 1.894 2.890; H -1.377 4.272 3.095; O -1.501 0.528 -1.602; O 1.326 -0.456 1.493; O -1.751 -1.177 0.802; O 1.427 1.200 -1.275; O 0.405 -1.723 -1.403; H -2.566 4.358 0.815; H -1.128 0.560 -2.500; H -1.877 1.415 -1.431; H 1.726 -1.322 1.324; H -2.362 -1.520 0.127; H -1.496 -1.942 1.347; H 1.322 1.083 -2.235; H 2.365 1.024 -1.087; H 1.348 -1.960 -1.461; H -0.058 -2.543 -1.156", "forms_compared_with_outer_waters": {"about": "Each is from its own search, and as DFT left it. Their free energies are by ωB97M-V and the learned potential's vibrations, and are unsure by about 10 kJ/mol. ", "forms": [{"form": "[In(C₂H₃N₃)(OH)(H₂O)₄]²⁺", "spin": "singlet", "shape": "octahedral", "donors": {"ring N (like atom 1) of C₂H₃N₃": 1, "H₂O": 4, "OH": 1}, "the_ligands'_movable_protons_are_on": {"ring N (like atom 1)": 1}, "free_energy_kJ_per_mol": 0}, {"form": "[In(C₂H₃N₃)(OH)(H₂O)₅]²⁺", "spin": "singlet", "shape": "pentagonal bipyramidal", "donors": {"ring N (like atom 1) of C₂H₃N₃": 1, "H₂O": 5, "OH": 1}, "the_ligands'_movable_protons_are_on": {"ring N (like atom 1)": 1}, "free_energy_kJ_per_mol": 23}]}, "its_clusters_with_outer_waters": [{"hydrogen_bonds_given_to_the_outer_waters": 10, "hydrogen_bonds_taken_from_them": 4, "ωB97M-V_charge_on_them_e": 0.5, "B3LYP-D4_bonds_to_the_centre_Å": {"ring N (like atom 1) of C₂H₃N₃": [2.252], "OH": [2.097], "H₂O": [2.197, 2.216, 2.224, 2.263]}, "ωB97M-V_chemical_potential_less_that_with_no_outer_waters_kJ_per_mol": -48.6}], "the_first_cluster's_B3LYP-D4_atoms_Å": "In 0.000 0.000 0.000; C -0.588 1.177 2.994; C -0.980 2.362 3.589; N -0.992 3.261 2.580; N -0.643 2.712 1.434; N -0.397 1.447 1.679; H -0.445 0.185 3.411; H -1.245 2.621 4.610; O -1.402 1.251 -1.138; O 1.443 -1.163 0.980; O -1.668 -1.229 0.810; O 1.628 1.291 -0.771; O 0.006 -1.241 -1.892; H -1.297 4.272 2.586; H -1.415 1.134 -2.116; H -2.282 1.594 -0.823; H 1.249 -2.111 0.860; H -1.884 -1.985 0.215; H -2.504 -0.725 1.034; H 1.444 1.805 -1.613; H 2.458 0.771 -0.880; H 0.882 -1.701 -2.032; H -0.646 -1.977 -1.764; O -3.698 2.309 -0.274; H -3.520 3.280 -0.189; H -4.432 2.231 -0.903; O 0.934 2.766 -2.857; H 0.302 2.164 -3.301; H 0.384 3.354 -2.291; O -3.717 0.269 1.575; H -4.599 -0.130 1.564; H -3.775 1.046 0.972; O -1.530 -3.269 -0.975; H -0.718 -3.717 -0.629; H -2.081 -3.950 -1.389; O -2.022 5.763 2.330; H -2.419 5.603 1.440; H -1.395 6.492 2.204; O -0.800 0.704 -3.713; H -0.478 -0.137 -3.320; H -1.381 0.461 -4.450; O -0.418 4.309 -0.934; H 0.185 5.036 -0.714; H -0.399 3.714 -0.147; O -2.966 4.947 -0.132; H -2.084 4.837 -0.566; H -3.470 5.550 -0.700; O 2.323 -2.566 -2.063; H 2.715 -2.835 -2.907; H 2.961 -1.943 -1.633; O 0.942 -3.898 -0.041; H 1.517 -3.607 -0.784; H 1.292 -4.755 0.245; O 3.526 -0.677 -0.555; H 2.844 -0.913 0.147; H 4.390 -0.659 -0.117; O 2.586 -0.431 3.300; H 3.061 0.382 3.076; H 2.144 -0.704 2.451"}], "run_times": ["a search by a learned potential (OrbMol-v2, with a cheap continuum), with single points by B3LYP-D4 in C-PCM water in PySCF, 3 runs (3 to 25 atoms): 18 to 179 s each on 8 vCPUs (AMD EPYC).", "relaxation of the likeliest forms by B3LYP-D4 in C-PCM water, in PySCF, 4 runs (19 to 26 atoms): 99 to 983 s each on 8 vCPUs (AMD EPYC, Intel Xeon).", "a search by a learned potential (OrbMol-v2, with a cheap continuum), with single points and forces by B3LYP-D4 in C-PCM water in PySCF, 2 runs (25 to 26 atoms): 411 to 909 s each on 8 vCPUs (AMD EPYC).", "relaxation of the likeliest forms by B3LYP-D4 in C-PCM water, in PySCF, 2 runs (3 to 7 atoms): 17 to 43 s each on 4 vCPUs (AMD EPYC).", "vibrations by B3LYP-D4 in C-PCM water, in PySCF, 2 runs (3 to 7 atoms): 5 to 39 s each on 4 vCPUs (AMD EPYC, Intel Xeon).", "def2-TZVPD single points in PySCF, in four functionals in SMD water, and in ωB97M-V also in C-PCM and a vacuum, 11 runs (3 to 26 atoms): 11 to 1,159 s each on 4 vCPUs (AMD EPYC, Intel Xeon).", "vibrations by B3LYP-D4 in C-PCM water, in PySCF, 7 runs (19 to 26 atoms): 238 to 1,241 s each on 16 vCPUs (AMD EPYC, Intel Xeon).", "a search of outer waters by a learned potential (OrbMol-v2, with a cheap continuum), 9 runs (43 to 62 atoms): 465 to 1,540 s each on 32 vCPUs (AMD EPYC, Intel Xeon).", "relaxation with outer waters by B3LYP-D4 in C-PCM water, in PySCF, 8 runs (43 to 61 atoms): 461 to 1,228 s each on 16 vCPUs (AMD EPYC, Intel Xeon).", "def2-TZVPD single points in PySCF, in three functionals in SMD water, 5 runs (43 to 55 atoms): 519 to 1,727 s each on 16 vCPUs (AMD EPYC, Intel Xeon).", "def2-TZVPD single points in PySCF, in three functionals in SMD water, 4 runs (59 to 62 atoms): 846 to 1,077 s each on 32 vCPUs (AMD EPYC, Intel Xeon).", "vibrations with outer waters by B3LYP-D4 in C-PCM water, in PySCF, 10 runs (43 to 59 atoms): 1,232 to 4,345 s each on 32 vCPUs (AMD EPYC, Intel Xeon).", "relaxation with outer waters by B3LYP-D4 in C-PCM water, in PySCF (62 atoms): 857 s on 32 vCPUs (AMD EPYC)."]}